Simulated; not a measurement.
{"formula": "CaSb3O4Br3", "space_group": "I4mm", "property": "refractive index and optical absorption", "method": {"name": "r²SCAN+rVV10 by independent particles, moved to HSE06's gap, without excitons, local fields, phonons or spin–orbit coupling", "program": "dft", "known_error": "In our tests on 54 crystals with direct gaps over 1.2 eV, it missed the refractive index measured below the gap by 3% on average, while Abbe numbers were about a quarter too high, and absorption near the edge was often only half the measured."}, "notes": ["Local fields would lower the index and the absorption most for light polarised perpendicular to its layers. In our tests on four layered semiconductors, that index less the one within the layers was 0.2 to 0.6 too high, so a large birefringence may be half the real one, and a small one many times too small or of the wrong sign. If p, d or f levels of Sb form a band edge, spin–orbit coupling mixes them, which can brighten a weak or forbidden transition, though not one that parity forbids, and can shrink the spread between polarisations.", "The onsets share the error of HSE06's gap. In our tests on 31 oxides and halides of Zn, Cd, Ga, In, Ge, Sn or Sb, HSE06's gap was nearly always narrower than the measured one, by 0.55 eV on average.", "The remaining notes are on the crystal's structure and ground state.", "The gap in r²SCAN+rVV10 is typically 20 to 30% too narrow, by our tests."], "caution": "Some of these results are doubtful; see the notes after them.", "values": {"refractive_index_at_long_wavelengths": 2.41, "electronic_permittivity": 5.82, "refractive_index_at_589_nm": 2.57, "refractive_index_at_589_nm_by_polarisation": {"across c": 2.63, "along c": 2.44}, "birefringence_at_long_wavelengths": 0.19, "birefringence_at_589_nm": 0.189, "abbe_number": null, "onset_of_direct_absorption_at_1_per_μm_eV": 2.31, "onset_above_band_gap_eV": 0.62, "onset_of_direct_absorption_at_10_per_μm_eV": 3.65, "direct_absorption_at_589_nm_per_μm": 0.62, "efficiency_of_an_ideal_solar_cell_0.5_μm_thick_by_direct_absorption_percent": 13.2}, "structure": {"cell": {"a": 3.795, "c": 29.187}, "sites": [["Ca", "2a", 0, 0, 0], ["Sb", "2a", 0, 0, 0.2756], ["Sb", "2a", 0, 0, 0.4215], ["Sb", "2a", 0, 0, 0.6926], ["O", "4b", 0, 0.5, 0.2354], ["O", "4b", 0, 0.5, 0.4524], ["Br", "2a", 0, 0, 0.1419], ["Br", "2a", 0, 0, 0.5505], ["Br", "2a", 0, 0, 0.8313]], "relaxed_in": "r²SCAN+rVV10", "starting_structure": "a calculated one, made by putting other elements into a structure from the Materials Project or the Crystallography Open Database and relaxing it with the learned potential PET-OMat"}, "ground_state": {"method": "r²SCAN+rVV10", "program": "dft", "energy_above_hull_meV_per_atom": 36, "magnetic_order": "none"}, "notes_on_the_results": {"notes": ["Every transition is moved up by 0.55 eV, which makes the least direct gap 1.92 eV, as in HSE06. The band gap in HSE06 is 1.69 eV, and without phonons nothing is absorbed between the two.", "The transition across r²SCAN+rVV10's least direct gap, at Γ, is weak: its Kane energy 2|p|²/m is 0.11 eV, as a mean over polarisations (0.00 across c and 0.33 along c). The first transition at that point whose mean Kane energy is 1 eV or more lies 2.00 eV higher.", "Direct absorption that is under 1 per μm, but can still matter in a thick piece, begins at the least direct gap of 1.92 eV.", "Some polarisation reaches 1 per μm at 1.95 eV, and at 3.05 eV all of them do, a spread of 1.10 eV. By axis, it is first reached at 3.05 eV across c and 1.95 eV along c. In between, the strongest absorption falls back to 1.6 per μm, at 2.24 eV.", "Up to 9 eV, the mean ε₂, smoothed by 0.1 eV, has peaks of 8.3 at 5.6 eV and 9.2 at 6.1 eV.", "Light of 589 nm lies above the direct gap, so the index there is the real part of a complex one, which we haven't tested and which can change fast with the wavelength. The mean index rises by 0.0888 from 656 to 486 nm, for an Abbe number of 17.7, which doesn't count, since the crystal absorbs at or near those wavelengths.", "Sunlight (AM1.5G) offers 22.7 mA/cm² above the band gap of 1.69 eV, of which a film 500 nm thick on a mirror, with no reflection at its front, absorbs 10.5 by direct transitions. With only the radiative loss of a perfect absorber with that gap, a film's efficiency would be 13.2%.", "Spin–orbit coupling, which is left out, narrows the least direct gap by 0.06 eV, and may move the onsets by as much."]}, "run_times": {"this_property": ["HSE06 single point with band energies (11 atoms, 81 k-points, bands at 6 k-points): 47 s on 16 vCPUs (Intel Xeon).", "r²SCAN+rVV10 single point with independent-particle optics (11 atoms, 81 k-points, 97 bands, k·p interpolation between the k-points): 47 s on 4 vCPUs (Intel Xeon).", "r²SCAN+rVV10 single point with independent-particle optics (11 atoms, 81 k-points, 1 k-point for the optics, 21 empty bands): 35 s on 4 vCPUs (Intel Xeon).", "Together these used 18 vCPU-minutes."]}}